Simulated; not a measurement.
{"formula": "Mg14MnAl", "space_group": "P-6m2", "property": "plasma frequency and Fermi velocity", "method": {"name": "r²SCAN", "program": "The DFT code and BoltzTraP2 26.3.1", "known_error": "In our tests on 28 metals, its plasma frequencies missed the measured ones by 13% in the median and were mostly too high, most of all in the magnets Fe and FeSn, at 1.7 and 2.6 times the measured."}, "notes": ["BoltzTraP2 interpolated the bands from 850 irreducible k-points. The sums over the Fermi surface are at 300 K, without spin–orbit coupling. The plasma frequency is Drude's, unscreened. All electrons are taken to have one mean free path λ, which isn't calculated. Correlations that make electrons heavier are left out.", "These are the figures of the magnetic order that is given, and can change much with that order.", "The remaining notes are on the crystal's structure and ground state.", "r²SCAN can give a metal moments that are too large, or that the real one lacks, and can choose the wrong order."], "structure": {"cell": {"a": 6.273, "c": 10.085}, "sites": [["Mg", "2g", 0, 0, 0.2492], ["Mg", "3j", 0.8327, 0.1673, 0], ["Mg", "3k", 0.834, 0.166, 0.5], ["Mg", "6n", 0.4964, 0.5036, 0.2493], ["Mn", "1c", "1/3", "2/3", 0], ["Al", "1d", "1/3", "2/3", 0.5]], "relaxed_in": "r²SCAN", "starting_structure": "a calculated one from the Alexandria database"}, "values": {"plasma_frequency_eV": 4.77, "rms_fermi_velocity_1e5_m_per_s": 7.17, "resistivity_times_mean_free_path_1e-16_ohm_m2": 16.6, "lowest_plasma_frequency_eV": 4.4, "highest_plasma_frequency_eV": 4.94, "resistivity_times_mean_free_path_along_best_axis_1e-16_ohm_m2": 15.3, "resistivity_times_mean_free_path_along_worst_axis_1e-16_ohm_m2": 20.0, "spin_polarisation_of_current_percent": 5}, "ground_state": {"method": "r²SCAN", "program": "dft", "energy_above_hull_meV_per_atom": 68, "magnetic_order": "ferromagnetic"}, "notes_on_the_results": {"notes": ["The plasma frequency is 4.94 eV in the ab plane and 4.40 along c, with a root mean square of 4.77.", "The resistivity times λ is 15.3 × 10⁻¹⁶ Ω m² in the ab plane and 20.0 along c, with a harmonic mean of 16.6.", "The mean plasma frequency is 3.45 eV for the majority spin and 3.29 eV for the minority spin, which add in squares. In these sums the two spins have 0.16 and 0.20 states per eV and atom, with root-mean-square velocities of 7.82 and 6.62 × 10⁵ m/s. With one relaxation time, the current's spin polarisation is 5%, in favour of the majority spin."]}, "run_times": {"this_property": ["r²SCAN single point with band energies, 10 runs (16 atoms, 968 k-points, spin-polarised): from 53 s (bands at 30 k-points) to 3.8 min (bands at 320 k-points) on 16 vCPUs, summing to 21 min.", "BoltzTraP2, band interpolation and Boltzmann transport, 5 runs (16 atoms): from 10 s (20 bands, 30 irreducible k-points) to 35 s (21 bands, 850 irreducible k-points) on 4 vCPUs (AMD EPYC), summing to 1.7 min.", "Together these used 5.7 vCPU-hours."]}}